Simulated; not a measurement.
{"formula": "FePt6Zn5", "space_group": "Immm", "property": "plasma frequency and Fermi velocity", "method": {"name": "r²SCAN", "program": "The DFT code and BoltzTraP2 26.3.1", "known_error": "In our tests on 28 metals, its plasma frequencies missed the measured ones by 13% in the median and were mostly too high, most of all in the magnets Fe and FeSn, at 1.7 and 2.6 times the measured."}, "notes": ["BoltzTraP2 interpolated the bands from 10676 irreducible k-points. The sums over the Fermi surface are at 300 K, without spin–orbit coupling. The plasma frequency is Drude's, unscreened. All electrons are taken to have one mean free path λ, which isn't calculated. Correlations that make electrons heavier are left out.", "These are the figures of the magnetic order that is given, and can change much with that order.", "The remaining notes are on the crystal's structure and ground state.", "r²SCAN puts the magnetic metals Cr, Fe and Co too low in energy beside many of their compounds, so one that has been made can seem unstable, most of all where that element is among its competing phases.", "r²SCAN can give a metal moments that are too large, or that the real one lacks, and can choose the wrong order."], "caution": "The crystal's structure or ground state is in some doubt; see the notes after the results.", "values": {"plasma_frequency_eV": 3.22, "rms_fermi_velocity_1e5_m_per_s": 4.75, "resistivity_times_mean_free_path_1e-16_ohm_m2": 25.4, "lowest_plasma_frequency_eV": 2.15, "highest_plasma_frequency_eV": 4.16, "resistivity_times_mean_free_path_along_best_axis_1e-16_ohm_m2": 16.6, "resistivity_times_mean_free_path_along_worst_axis_1e-16_ohm_m2": 48.9}, "structure": {"cell": {"a": 4.042, "b": 6.96, "c": 12.072}, "sites": [["Fe", "2a", 0, 0, 0], ["Pt", "4h", 0, 0.2544, 0.5], ["Pt", "8l", 0, 0.2477, 0.1665], ["Zn", "2d", 0.5, 0, 0.5], ["Zn", "4i", 0, 0, 0.3353], ["Zn", "4j", 0.5, 0, 0.1669]], "relaxed_in": "r²SCAN", "starting_structure": "a calculated one from the Alexandria database"}, "ground_state": {"method": "r²SCAN", "program": "dft", "energy_above_hull_meV_per_atom": 12, "magnetic_order": "antiferromagnetic", "kind_of_order_is_decided_in_this_method": false}, "notes_on_the_results": {"notes": ["The plasma frequency is 4.16 eV along b, 3.01 along a and 2.15 along c, with a root mean square of 3.22. On their own k-mesh, these sums have 0.25 states per eV and atom at the Fermi level.", "The resistivity times λ is 16.6 × 10⁻¹⁶ Ω m² along b, 26.8 along a and 48.9 along c, with a harmonic mean of 25.4.", "The remaining notes are on the crystal's structure and ground state.", "The magnetic order is undecided, since the lowest states are too close to rank with confidence."]}, "run_times": {"this_property": ["r²SCAN single point with band energies, 64 runs (24 atoms, 288 k-points, spin-polarised): from 73 s (bands at 78 k-points) to 3.2 min (bands at 314 k-points) on 16 vCPUs (AMD EPYC), summing to 2.6 h.", "BoltzTraP2, band interpolation and Boltzmann transport, 4 runs (24 atoms, 14 bands): from 5 s (78 irreducible k-points) to 18 s (1,256 irreducible k-points) on 4 vCPUs (AMD EPYC), summing to 40 s.", "BoltzTraP2, band interpolation and Boltzmann transport, 2 runs (24 atoms, 14 bands): 47 s (3,744 irreducible k-points) and 5.7 min (10,676 irreducible k-points) on 32 vCPUs (AMD EPYC).", "Together these used 46 vCPU-hours."]}}